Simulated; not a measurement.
{"formula": "ZnGeP2", "space_group": "I-42d", "property": "surface energy and band edges", "of": {"face": "(1 0 1)", "terminations": ["half a plane of P, with Zn at 0.61 Å, P at 1.24 Å and Ge at 1.82 Å beneath it as cut", "half a plane of P, with Zn at 0.61 Å, P at 1.24 Å and Ge at 1.82 Å beneath it as cut"]}, "method": {"name": "r²SCAN on a slab, with HSE06 for the band edges that are marked so", "program": "dft", "known_error": "In our tests on ten faces, ionisation energies were on average 0.4 eV off in HSE06 and 0.8 in r²SCAN, and up to 1.1 and 1.7 too low (MgO), and seven faces' affinities 0.3 and 0.4 eV off on average, and up to 0.9 and 1.2; the surface energy is untested."}, "notes": ["The band edges are the crystal's own, and leave out the face's states in the gap, which either side may hold.", "The cut leaves half of one plane on each side, and a face that ends in a whole plane can have very different values.", "The cut breaks 9.2 Zn–P (2.36 Å) and 3.1 Ge–P (2.33 Å) bonds per nm², for the two new faces together.", "The slab's two sides end in the same planes, but their atoms may lie differently, so its energy and stress are their means, and any pair of numbers has one for each.", "The slab is bare and stoichiometric. A learned potential (PET-OMat) chose its cut and starting positions, from which r²SCAN relaxed it, with its middle held. A reconstruction may have been missed.", "The remaining notes are on the crystal's structure and ground state.", "The gap in r²SCAN is typically 20 to 30% too narrow, by our tests."], "caution": "Some of these results are doubtful; see the notes after them.", "structure": {"cell": {"a": 5.447, "c": 10.73}, "sites": [["Zn", "4a", 0, 0, 0], ["Ge", "4b", 0, 0, 0.5], ["P", "8d", 0.2542, 0.25, 0.125]], "relaxed_in": "r²SCAN", "starting_structure": "a measured one from the Crystallography Open Database", "slab": {"atoms": 80, "thickness_A": 24.3, "surface_cell": {"a": 6.6, "b": 10.15, "gamma": 102.0}}}, "values": {"mean_surface_energy_J_per_m2": 1.01, "ionisation_energy_eV": [4.94, 4.9], "electron_affinity_eV": [3.51, 3.47], "ionisation_energy_hse06_eV": [5.15, 5.12], "electron_affinity_hse06_eV": [3.26, 3.23], "empty_surface_states_below_conduction_bottom_eV": 0.89, "mean_tensile_surface_stress_averaged_over_directions_N_per_m": 2.5, "outer_atoms_move_out_from_slab_middle_A": [{"P": -0.25}, {"P": -0.17}]}, "measured": ["Measured on ZnGeP2 (I-42d): electron affinity 3.5 eV.", "Measured on ZnGeP2 (I-42d): electron affinity 3.58 eV."], "ground_state": {"method": "r²SCAN", "program": "dft", "energy_above_hull_meV_per_atom": 0, "magnetic_order": "none"}, "notes_on_the_results": {"notes": ["Relaxing forms new P–P bonds of 2.30 Å.", "It moves P atoms by up to 1.1 Å, so the values are of a face that has rearranged, and may no longer end as it was cut.", "Another cut of this face gives 1.15 J/m², as the mean of its two sides.", "Another cut of this face gives 1.03 J/m².", "The remaining notes are on the crystal's structure and ground state.", "Learned potentials relaxed some other structures of this formula and put them higher, and DFT didn't calculate them, so one may still be lower."]}, "run_times": {"this_property": ["The learned potential PET-OMat, first guess at the structure, which DFT may not use (8 atoms): 9 s on 4 vCPUs (Intel Xeon).", "The learned potential PET-OMat, screening and relaxations of candidate slabs, 3 runs (at most 128 atoms): from 64 s (1 face) to 6.1 min (13 faces) on 16 vCPUs (AMD EPYC), summing to 8.4 min.", "r²SCAN relaxation in a fixed cell, 11 runs (cell with vacuum): from 40 s (24 atoms, 9 k-points, 3 steps) to 26 min (80 atoms, 12 k-points, 6 steps) on 16 vCPUs, summing to 76 min.", "r²SCAN single point, 10 runs: from 10 s (8 atoms, 80 k-points) to 2.3 min (8 atoms, 1,260 k-points) on 4 vCPUs, summing to 7.5 min.", "r²SCAN single point, 21 runs: from 20 s (24 atoms, 16 k-points, cell with vacuum) to 50 min (80 atoms, 54 k-points, cell with vacuum) on 16 vCPUs, summing to 1.8 h.", "r²SCAN single point with band energies, 4 runs (cell with vacuum): from 3.3 min (40 atoms, 16 k-points, bands at 20 k-points) to 17 min (80 atoms, 8 k-points, bands at 18 k-points) on 16 vCPUs, summing to 41 min.", "r²SCAN single point with band energies, 2 runs (8 atoms, bands at 1 k-point): 6 s (75 k-points) and 7 s (5×5×5 k-mesh) on 4 vCPUs (Intel Xeon).", "HSE06 single point with band energies (8 atoms, 5×5×5 k-mesh, bands at 3 k-points): 1.7 min on 16 vCPUs (Intel Xeon).", "HSE06 single point, 5 runs (cell with vacuum): from 2.0 min (24 atoms, 4 k-points) to 25 min (48 atoms, 6 k-points) on 16 vCPUs, summing to 69 min.", "Together these used 81 vCPU-hours.", "These runs were for 6 cuts of its faces together."]}}